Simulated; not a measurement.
{"formula": "MgNiSiO4", "space_group": "Pnma", "property": "refractive index and optical absorption", "method": {"name": "r²SCAN+U by independent particles, moved to HSE06's gap, without excitons, local fields, phonons or spin–orbit coupling", "program": "dft", "known_error": "We have no test on magnets, and in our tests on 54 other crystals with direct gaps over 1.2 eV, it missed the refractive index measured below the gap by 3% on average."}, "notes": ["In a magnet one shift for all transitions is crude, and those within an ion's own shell, which colour many such crystals, are missing.", "The onsets share the error of HSE06's gap. In our tests on 44 magnetic insulators of 3d metals, HSE06 missed the measured gap, mostly an edge of absorption, by 0.7 eV on average, and was usually too wide.", "Coordinates of k are in the reciprocal axes of the conventional cell.", "The remaining notes are on the crystal's structure and ground state.", "In our tests on oxides of divalent Mn or Ni, the gap in r²SCAN with a U was mostly too narrow, by up to 1.8 eV.", "r²SCAN+U can choose the wrong magnetic order, or give one to a crystal that really has none."], "caution": "The crystal's structure or ground state is in some doubt; see the notes after the results.", "values": {"refractive_index_at_long_wavelengths": 1.73, "electronic_permittivity": 2.99, "refractive_index_at_589_nm": 1.75, "birefringence_at_long_wavelengths": 0.007, "birefringence_at_589_nm": 0.006, "abbe_number": 56, "onset_of_direct_absorption_at_1_per_μm_eV": 5.71, "onset_above_band_gap_eV": 0.13, "onset_of_direct_absorption_at_10_per_μm_eV": 5.77, "direct_absorption_at_589_nm_per_μm": 0, "efficiency_of_an_ideal_solar_cell_0.5_μm_thick_by_direct_absorption_percent": 0.0}, "structure": {"cell": {"a": 10.073, "b": 5.961, "c": 4.755}, "sites": [["Mg", "4a", 0, 0, 0], ["Ni", "4c", 0.2262, 0.25, 0.4954], ["Si", "4c", 0.405, 0.25, 0.9288], ["O", "4c", 0.0538, 0.25, 0.7208], ["O", "4c", 0.4092, 0.25, 0.2681], ["O", "8d", 0.1639, 0.5313, 0.2768]], "relaxed_in": "r²SCAN+U (U = 2.4 eV on Ni)", "starting_structure": "a calculated one from the Materials Project"}, "ground_state": {"method": "r²SCAN+U", "program": "dft", "energy_above_hull_meV_per_atom": 29, "magnetic_order": "antiferromagnetic"}, "notes_on_the_results": {"notes": ["Every transition is moved up by 1.19 eV, which makes the least direct gap 5.66 eV, as in HSE06. The band gap in HSE06 is 5.57 eV, and without phonons nothing is absorbed between the two.", "The transition across r²SCAN+U's least direct gap, at the zone-boundary point k = (0, 0.5, 0.5), is forbidden or nearly so: its Kane energy 2|p|²/m is under 0.01 eV. No transition at that point up to 3.0 eV higher has a mean Kane energy of 1 eV.", "The polarisations' onsets lie close together: their spread, from where one reaches 1 per μm to where all do, is 0.01 eV.", "Up to 13 eV, the mean ε₂, smoothed by 0.1 eV, has peaks of 1.2 at 5.9 eV and 1.5 at 7.5 eV.", "The remaining notes are on the crystal's structure and ground state.", "The crystal lies 29 meV per atom above another structure of this formula, one from OQMD in space group Pnma too but with its atoms arranged differently."]}, "run_times": {"this_property": ["HSE06 single point with band energies (28 atoms, 16 k-points, bands at 4 k-points, spin-polarised): 71 s on 16 vCPUs (AMD EPYC).", "r²SCAN+U single point with independent-particle optics (28 atoms, 144 k-points, 72-point k-mesh for the optics, 201 bands, k·p interpolation between the k-points, spin-polarised): 80 s on 16 vCPUs (AMD EPYC).", "r²SCAN+U single point with independent-particle optics (28 atoms, 144 k-points, 1 k-point for the optics, 64 empty bands, spin-polarised): 89 s on 16 vCPUs (AMD EPYC).", "Together these used 64 vCPU-minutes."]}}